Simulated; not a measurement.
{"material": "HfH₂ on AlGaN₂(0001)", "family": "contacts to nitride semiconductors", "design": {"semiconductor": "AlGaN2", "face": "(0001)", "contact": "HfH2"}, "name": "HfH₂ on AlGaN₂(0001)", "semiconductor": "AlGaN2", "semiconductor_face": "(0001)", "contact": "HfH2", "contact_structure": "relaxed from COD 2310961", "contact_space_group": "I4/mmm", "spin": "none, so any magnetic order is left out", "terminating_element": null, "segregated_element": null, "method": "Periodic cells of alternating semiconductor and contact, each with two interfaces and its own orientation of the contact, which takes the strain. The learned potential PET-MAD chose each cell's endings and arrangement. Our DFT code then relaxed all but the semiconductor's middle in r²SCAN (PAW, 480 eV). A barrier joins r²SCAN's Fermi level to the bulk's HSE06 band edges through the electrostatic potential in that middle, with spin–orbit coupling in the valence edge. It is the named face's, and the interface energy is the mean of that face's and the opposite one's. The interface energy is against the bulk semiconductor and the strained contact, whose strain energy is the learned potential's, at the chemical potentials given, which are in the middle of any range that is left free, and against the pure element for any added atoms. That with no reservoir has each cell at the potentials that favour it least, of those that the two crystals allow with the difference between the two mixed elements held as given. A relaxation has settled once its forces are under 0.12 eV/Å and the next step promises under 0.03 eV, or once they are under 0.35 eV/Å and two steps have gained under 0.03 eV.", "check_against_measurements": {"summary": "This method failed its comparison with measurements on such contacts. Against published electron barriers of 13 contacts on GaN and AlN, it was 1.16 eV off (root mean square), though studies of n-type and p-type layers differ by more than that among themselves. Within one study, the difference between two contacts was 1.00 eV off, which is worse than the 0.42 eV of predicting none. AlGaN₂, BN, most compounds and interface energies are unchecked. That comparison came before the search was made to favour stoichiometric faces, and a rerun of most of its cases was still worse than predicting none. The calculated gaps of GaN and AlN are 3.15 and 5.61 eV, against a measured 3.43 (Liu et al., MRS Proceedings) and 6.02 (Physical Review B 82, 075208, 2010). So these values are this method's, and aren't known to be a real contact's.", "properties": {}}, "notes": ["across this face the ordered alloy is a stack of pure planes, and each face is tried with only three of its four endings, so which parent compound's layer the contact meets, and a surplus of up to a plane, needn't be a preference", "on this polar face the barrier is rough, as the potential's slope in the semiconductor's middle is followed in a straight line to the face", "every interface is clean and at 0 K; the search lets the outer 3 to 4 Å of each crystal mix, which for a reactive metal can take up most or all of the contact, as that may be only 11 Å thick", "the search is short and can miss the lowest arrangement, and the barriers have no image lowering or band bending", "the k-mesh is shifted to leave out the zone's centre, so states at a band's very edge aren't sampled; a negative barrier means that the Fermi level lies in the band, and its size is rough", "VASP supplied the band edges' small steps from the k-mesh to the true extrema, and the spin–orbit shift", "the two mixed elements' chemical potentials differ as the energies of formation of AlN and GaN do, or as nearly as the contact allows", "in choosing the cells, any more or less N than a stoichiometric face has was priced at whichever end of the semiconductor's range of chemical potentials favours it least", "AlGaN₂ is an ordered crystal, which stands for the alloy with equal parts", "the search could add or remove outer atoms, so the element that meets the contact needn't be the one that usually ends this face"], "caution": "Some of these results are doubtful; see the notes after them.", "electron_barrier_eV": 0.92, "hole_barrier_eV": 3.26, "hse06_band_gap_eV": 4.18, "interface_energy_J_per_m2": 1.06, "interface_energy_with_no_reservoir_J_per_m2": 1.37, "values_are": "means over the cells", "cells_without_a_result": 0, "barrier_standard_error_eV": 0.26, "barrier_standard_error_is": "from these cells' scatter", "chemical_potentials_against_the_elements_eV": {"Al": -2.6, "Ga": -0.65, "N": -0.65, "Hf": -0.8, "H": -0.4}, "cells": [{"contact_face": "(100)", "contact_strains_percent": [2.8, -2.2], "area_angstrom2": 60.0, "formula": "H65Al28Ga32Hf32N64", "electron_barrier_eV": 1.1, "hole_barrier_eV": 3.08, "interface_energy_J_per_m2": 1.07, "rough_electron_barrier_at_the_opposite_face_eV": 1.45, "k_mesh": [6, 2, 1], "largest_force_eV_per_angstrom": 0.166, "relaxation_settled": false, "thickest_mixed_layer_angstrom": 1.7, "contact_atoms": 97, "contact_atoms_over_3.6_angstrom_from_the_semiconductors": 66, "structure_from_the_learned_potential": {"lattice_angstrom": [[0.0, 5.448, 0.0], [-11.009, -2.724, 0.0], [-3.333, -3.111, 37.234]], "species": ["H", "H", "H", "H", "H", "H", "Hf", "Hf", "H", "Hf", "H", "Hf", "H", "Hf", "H", "H", "H", "H", "H", "H", "H", "Hf", "Hf", "N", "N", "N", "N", "N", "N", "N", "Hf", "Ga", "Ga", "Ga", "Ga", "Ga", "Ga", "N", "N", "N", "N", "N", "N", "N", "Al", "Al", "Al", "Al", "Al", "Al", "Al", "N", "N", "N", "N", "N", "N", "N", "Ga", "Ga", "Ga", "Ga", "Ga", "Ga", "Ga", "N", "N", "N", "N", "N", "N", "N", "Al", "Al", "Al", "Al", "Al", "Al", "Al", "N", "N", "N", "N", "N", "N", "N", "Ga", "Ga", "Ga", "Ga", "Ga", "Ga", "Ga", "N", "N", "N", "N", "N", "N", "N", "Al", "Al", "Al", "Al", "Al", "Al", "Al", "N", "N", "N", "N", "N", "N", "N", "Ga", "Ga", "Ga", "Ga", "Ga", "Ga", "Ga", "Al", "Al", "N", "N", "N", "N", "N", "N", "N", "Al", "Al", "Al", "Al", "Al", "Ga", "Ga", "Ga", "Ga", "N", "N", "N", "N", "N", "N", "N", "Ga", "Hf", "Hf", "H", "H", "H", "H", "H", "H", "N", "Hf", "H", "Hf", "H", "H", "Hf", "Hf", "Hf", "Hf", "H", "H", "H", "H", "H", "H", "H", "H", "Hf", "Hf", "Hf", "Hf", "H", "H", "H", "H", "H", "H", "H", "H", "Hf", "Hf", "Hf", "Hf", "H", "H", "H", "H", "H", "H", "H", "H", "Hf", "Hf", "Hf", "Hf", "H", "H", "H", "H", "H", "H", "H", "H", "Hf", "Hf", "Hf", "Hf", "H", "H", "H", "H", "H", "H", "H", "H"], "cartesian_positions_angstrom": [[-6.447, 3.22, -14.393], [-7.793, -0.589, -14.373], [-2.394, 3.579, -14.372], [-5.012, 1.498, -14.33], [-0.856, 1.825, -14.358], [-9.186, 1.161, -14.298], [-9.806, -0.826, -14.272], [-1.617, -0.023, -14.304], [-10.569, 2.746, -14.219], [-7.081, 1.304, -14.268], [-3.643, -0.094, -14.299], [-4.447, 3.508, -14.265], [-5.244, -0.685, -12.974], [-1.628, 2.717, -12.737], [-6.097, 1.96, -12.74], [-9.117, -1.829, -12.745], [-10.61, 0.05, -12.728], [-2.377, 0.88, -12.745], [-0.855, 4.559, -12.706], [-3.644, 2.674, -12.693], [-8.084, 0.816, -12.675], [-9.761, 1.829, -12.225], [-4.474, 0.9, -12.024], [-6.078, 0.043, -10.695], [-1.608, 2.732, -10.607], [-9.54, 0.222, -10.568], [-10.916, 2.739, -10.551], [-3.195, 0.01, -10.553], [-7.986, 2.611, -10.578], [-4.713, 2.559, -10.501], [-7.852, -0.855, -10.158], [-1.558, 4.594, -9.969], [-0.002, 1.848, -9.943], [-4.675, -1.059, -9.878], [-6.353, 1.806, -9.878], [-3.096, 1.814, -9.75], [-9.468, 1.881, -9.583], [-7.861, -0.901, -7.999], [-1.571, 4.548, -7.968], [0.003, 1.826, -7.95], [-4.718, -0.941, -7.926], [-6.311, 1.81, -7.914], [-3.124, 1.81, -7.854], [-9.444, 1.833, -7.733], [-6.284, -0.007, -7.338], [-1.552, 2.746, -7.321], [-3.142, -0.025, -7.325], [-9.439, -0.023, -7.298], [-0.044, 0.029, -7.289], [-4.724, 2.706, -7.309], [-7.841, 2.746, -7.281], [-9.433, -0.012, -5.427], [-6.292, -0.004, -5.454], [-7.853, 2.737, -5.416], [-3.149, -0.008, -5.444], [-4.721, 2.718, -5.434], [-0.019, 0.011, -5.419], [-1.566, 2.733, -5.441], [-11.012, -0.902, -4.743], [-7.858, -0.901, -4.742], [-9.44, 1.821, -4.762], [-4.72, -0.912, -4.758], [-6.287, 1.81, -4.751], [-1.582, 4.541, -4.745], [-3.141, 1.813, -4.763], [-11.009, -0.908, -2.798], [-7.864, -0.908, -2.798], [-9.436, 1.816, -2.798], [-4.718, -0.908, -2.798], [-6.291, 1.816, -2.798], [-1.573, 4.54, -2.798], [-3.145, 1.816, -2.798], [-9.436, 0.0, -2.226], [-6.291, 0.0, -2.226], [-7.864, 2.724, -2.226], [-3.145, 0.0, -2.226], [-4.718, 2.724, -2.226], [0.0, 0.0, -2.226], [-1.573, 2.724, -2.226], [-9.436, 0.0, -0.334], [-6.291, 0.0, -0.334], [-7.864, 2.724, -0.334], [-3.145, 0.0, -0.334], [-4.718, 2.724, -0.334], [0.0, 0.0, -0.334], [-1.573, 2.724, -0.334], [-11.009, -0.908, 0.334], [-7.864, -0.908, 0.334], [-9.436, 1.816, 0.334], [-4.718, -0.908, 0.334], [-6.291, 1.816, 0.334], [-1.573, 4.54, 0.334], [-3.145, 1.816, 0.334], [-11.009, -0.908, 2.3], [-7.864, -0.908, 2.3], [-9.436, 1.816, 2.3], [-4.718, -0.908, 2.3], [-6.291, 1.816, 2.3], [-1.573, 4.54, 2.3], [-3.145, 1.816, 2.3], [-9.436, 0.0, 2.872], [-6.291, 0.0, 2.872], [-7.864, 2.724, 2.872], [-3.145, 0.0, 2.872], [-4.718, 2.724, 2.872], [0.0, 0.0, 2.872], [-1.573, 2.724, 2.872], [-9.444, 0.006, 4.791], [-6.291, -0.0, 4.776], [-7.872, 2.72, 4.784], [-3.145, 0.002, 4.779], [-4.722, 2.722, 4.773], [0.003, 0.005, 4.78], [-1.569, 2.722, 4.788], [-11.008, -0.913, 5.429], [-7.864, -0.907, 5.399], [-9.446, 1.822, 5.429], [-4.717, -0.913, 5.407], [-6.292, 1.815, 5.408], [-1.569, 4.546, 5.406], [-3.15, 1.821, 5.414], [-11.044, -2.732, 7.999], [-4.737, 2.72, 7.95], [-1.564, 4.552, 7.384], [-7.86, -0.914, 7.379], [-6.304, 1.805, 7.399], [-3.148, 1.829, 7.407], [-10.996, -0.918, 7.456], [-4.716, -0.918, 7.391], [-9.457, 1.826, 7.455], [-3.143, 0.001, 7.902], [-1.572, 2.748, 7.911], [-6.288, -0.017, 7.912], [-9.405, -0.002, 7.935], [-7.862, 2.731, 7.915], [-4.698, -0.858, 10.585], [0.022, 1.888, 10.434], [-3.132, 1.817, 10.471], [-9.451, 1.831, 10.502], [-6.293, -0.046, 9.826], [-1.537, 2.782, 9.812], [-3.122, 0.005, 9.794], [-7.859, 2.73, 9.857], [-9.344, 0.017, 9.873], [-4.804, 2.701, 9.864], [-11.124, -2.744, 10.049], [-6.329, 1.73, 10.505], [-7.809, -0.977, 10.873], [-1.84, 4.424, 11.006], [-3.99, -1.196, 13.448], [-10.89, -0.467, 12.16], [-1.475, 0.656, 12.546], [-2.617, 2.888, 12.8], [-6.378, -1.482, 12.622], [-8.641, -1.621, 12.642], [-6.394, 1.472, 12.489], [-4.542, 2.769, 12.519], [-3.718, 0.981, 12.794], [-10.538, -2.272, 12.755], [-9.398, 1.67, 12.284], [-0.438, 4.222, 12.693], [-7.509, 2.709, 13.97], [-5.406, 0.006, 13.705], [-2.282, 1.573, 14.294], [-10.511, 0.747, 14.386], [-0.183, 1.58, 14.322], [-5.652, 3.275, 14.379], [-4.302, 1.694, 14.386], [-8.49, 0.925, 14.341], [-2.994, -0.186, 14.532], [-9.673, 2.662, 14.419], [-1.482, 3.414, 14.51], [-7.177, -0.741, 14.361], [-7.727, 0.193, 15.994], [-5.021, 2.327, 16.036], [-10.467, -1.864, 16.066], [-2.266, 4.329, 16.077], [-7.056, 2.128, 15.947], [-4.29, -1.248, 16.03], [-9.752, 0.019, 16.104], [-1.529, 0.761, 16.074], [-8.434, -1.712, 15.974], [-5.681, 0.378, 15.909], [-0.184, 4.405, 16.062], [-2.958, 2.431, 16.065], [-7.736, 2.961, 17.703], [-4.995, -0.428, 17.714], [-10.474, 0.904, 17.79], [-2.234, 1.6, 17.783], [-7.029, -0.596, 17.751], [-4.277, 1.462, 17.757], [-9.766, -2.653, 17.788], [-1.507, 3.477, 17.804], [-8.432, 1.067, 17.751], [-5.709, 3.134, 17.776], [-0.185, 1.737, 17.774], [-2.96, -0.279, 17.794], [-7.719, 0.256, 19.475], [-4.975, 2.298, 19.471], [-10.473, -1.799, 19.488], [-2.218, 4.325, 19.506], [-7.017, 2.149, 19.456], [-4.262, -1.259, 19.464], [-9.749, 0.083, 19.484], [-1.503, 0.769, 19.503], [-8.428, -1.64, 19.455], [-5.685, 0.411, 19.464], [-0.179, 4.487, 19.483], [-2.931, 2.436, 19.505], [-7.706, 3.017, 21.208], [-4.964, -0.419, 21.173], [-10.458, 0.928, 21.212], [-2.2, 1.585, 21.256], [-7.01, -0.533, 21.209], [-4.243, 1.462, 21.179], [-9.757, -2.615, 21.212], [-1.476, 3.466, 21.195], [-8.427, 1.128, 21.174], [-5.671, 3.148, 21.175], [-0.142, 1.744, 21.242], [-2.915, -0.303, 21.224]]}, "structure_relaxed_in_r2scan": {"lattice_angstrom": [[0.0, 5.448, 0.0], [-11.009, -2.724, 0.0], [-2.971, -3.435, 37.486]], "species": ["H", "H", "H", "H", "H", "H", "Hf", "Hf", "H", "Hf", "H", "Hf", "H", "Hf", "H", "H", "H", "H", "H", "H", "H", "Hf", "Hf", "N", "N", "N", "N", "N", "N", "N", "Hf", "Ga", "Ga", "Ga", "Ga", "Ga", "Ga", "N", "N", "N", "N", "N", "N", "N", "Al", "Al", "Al", "Al", "Al", "Al", "Al", "N", "N", "N", "N", "N", "N", "N", "Ga", "Ga", "Ga", "Ga", "Ga", "Ga", "Ga", "N", "N", "N", "N", "N", "N", "N", "Al", "Al", "Al", "Al", "Al", "Al", "Al", "N", "N", "N", "N", "N", "N", "N", "Ga", "Ga", "Ga", "Ga", "Ga", "Ga", "Ga", "N", "N", "N", "N", "N", "N", "N", "Al", "Al", "Al", "Al", "Al", "Al", "Al", "N", "N", "N", "N", "N", "N", "N", "Ga", "Ga", "Ga", "Ga", "Ga", "Ga", "Ga", "Al", "Al", "N", "N", "N", "N", "N", "N", "N", "Al", "Al", "Al", "Al", "Al", "Ga", "Ga", "Ga", "Ga", "N", "N", "N", "N", "N", "N", "N", "Ga", "Hf", "Hf", "H", "H", "H", "H", "H", "H", "N", "Hf", "H", "Hf", "H", "H", "Hf", "Hf", "Hf", "Hf", "H", "H", "H", "H", "H", "H", "H", "H", "Hf", "Hf", "Hf", "Hf", "H", "H", "H", "H", "H", "H", "H", "H", "Hf", "Hf", "Hf", "Hf", "H", "H", "H", "H", "H", "H", "H", "H", "Hf", "Hf", "Hf", "Hf", "H", "H", "H", "H", "H", "H", "H", "H", "Hf", "Hf", "Hf", "Hf", "H", "H", "H", "H", "H", "H", "H", "H"], "cartesian_positions_angstrom": [[-6.498, 3.268, -14.284], [-7.878, -0.552, -14.255], [-2.424, 3.581, -14.388], [-5.121, 1.596, -14.396], [-0.96, 1.852, -14.386], [-9.278, 1.086, -14.341], [-9.9, -0.861, -14.287], [-1.702, -0.008, -14.286], [-10.66, 2.736, -14.242], [-7.21, 1.36, -14.296], [-3.736, -0.036, -14.265], [-4.467, 3.551, -14.302], [-5.122, -0.954, -12.772], [-1.707, 2.707, -12.733], [-6.192, 1.538, -12.682], [-9.278, -1.739, -12.681], [-10.712, 0.065, -12.754], [-2.409, 0.865, -12.695], [-1.001, 4.564, -12.68], [-3.727, 2.593, -12.751], [-8.121, 1.477, -12.646], [-9.946, 1.915, -12.304], [-4.472, 0.756, -12.138], [-6.069, 0.02, -10.655], [-1.622, 2.724, -10.603], [-9.554, 0.227, -10.597], [-10.931, 2.73, -10.513], [-3.203, 0.004, -10.506], [-7.943, 2.652, -10.442], [-4.7, 2.564, -10.502], [-7.856, -0.826, -10.157], [-1.573, 4.582, -9.97], [-0.005, 1.856, -9.971], [-4.673, -1.076, -9.864], [-6.311, 1.804, -9.88], [-3.125, 1.798, -9.766], [-9.455, 1.866, -9.606], [-7.865, -0.88, -7.978], [-1.573, 4.542, -7.948], [0.003, 1.828, -7.942], [-4.718, -0.942, -7.89], [-6.3, 1.805, -7.881], [-3.124, 1.81, -7.839], [-9.446, 1.833, -7.733], [-6.286, -0.005, -7.334], [-1.551, 2.74, -7.328], [-3.143, -0.024, -7.33], [-9.441, -0.013, -7.304], [-0.04, 0.027, -7.306], [-4.723, 2.703, -7.306], [-7.84, 2.752, -7.308], [-9.433, -0.011, -5.415], [-6.292, -0.005, -5.433], [-7.854, 2.737, -5.415], [-3.147, -0.008, -5.43], [-4.716, 2.715, -5.414], [-0.017, 0.012, -5.414], [-1.565, 2.732, -5.429], [-11.011, -0.903, -4.752], [-7.858, -0.905, -4.75], [-9.439, 1.822, -4.776], [-4.719, -0.913, -4.764], [-6.29, 1.811, -4.761], [-1.578, 4.54, -4.755], [-3.138, 1.811, -4.769], [-11.009, -0.908, -2.798], [-7.864, -0.908, -2.798], [-9.436, 1.816, -2.798], [-4.718, -0.908, -2.798], [-6.291, 1.816, -2.798], [-1.573, 4.54, -2.798], [-3.145, 1.816, -2.798], [-9.436, 0.0, -2.226], [-6.291, 0.0, -2.226], [-7.864, 2.724, -2.226], [-3.145, 0.0, -2.226], [-4.718, 2.724, -2.226], [0.0, 0.0, -2.226], [-1.573, 2.724, -2.226], [-9.436, 0.0, -0.334], [-6.291, 0.0, -0.334], [-7.864, 2.724, -0.334], [-3.145, 0.0, -0.334], [-4.718, 2.724, -0.334], [0.0, 0.0, -0.334], [-1.573, 2.724, -0.334], [-11.009, -0.908, 0.334], [-7.864, -0.908, 0.334], [-9.436, 1.816, 0.334], [-4.718, -0.908, 0.334], [-6.291, 1.816, 0.334], [-1.573, 4.54, 0.334], [-3.145, 1.816, 0.334], [-11.009, -0.908, 2.3], [-7.864, -0.908, 2.3], [-9.436, 1.816, 2.3], [-4.718, -0.908, 2.3], [-6.291, 1.816, 2.3], [-1.573, 4.54, 2.3], [-3.145, 1.816, 2.3], [-9.436, 0.0, 2.872], [-6.291, 0.0, 2.872], [-7.864, 2.724, 2.872], [-3.145, 0.0, 2.872], [-4.718, 2.724, 2.872], [0.0, 0.0, 2.872], [-1.573, 2.724, 2.872], [-9.433, 0.002, 4.769], [-6.29, -0.001, 4.768], [-7.86, 2.723, 4.768], [-3.16, 0.005, 4.766], [-4.725, 2.726, 4.78], [-0.004, -0.002, 4.764], [-1.579, 2.719, 4.763], [-11.011, -0.907, 5.41], [-7.858, -0.909, 5.427], [-9.434, 1.821, 5.419], [-4.724, -0.906, 5.448], [-6.296, 1.807, 5.44], [-1.589, 4.539, 5.405], [-3.152, 1.817, 5.438], [-11.044, -2.731, 7.903], [-4.737, 2.722, 7.98], [-1.597, 4.534, 7.349], [-7.857, -0.912, 7.389], [-6.31, 1.802, 7.414], [-3.148, 1.822, 7.409], [-11.005, -0.907, 7.368], [-4.726, -0.9, 7.425], [-9.44, 1.823, 7.388], [-3.141, 0.005, 7.982], [-1.558, 2.73, 7.953], [-6.302, -0.012, 8.02], [-9.433, -0.0, 7.932], [-7.867, 2.734, 7.97], [-4.687, -0.901, 10.689], [0.052, 1.758, 10.683], [-3.124, 1.912, 10.597], [-9.503, 1.872, 10.482], [-6.33, -0.037, 9.949], [-1.495, 2.747, 9.836], [-3.098, 0.03, 9.887], [-7.865, 2.784, 9.898], [-9.385, 0.033, 9.811], [-4.802, 2.717, 9.851], [-11.124, -2.797, 9.762], [-6.307, 1.78, 10.598], [-7.991, -0.899, 10.92], [-1.602, 4.501, 10.875], [-3.863, -1.106, 13.655], [-9.433, -0.328, 12.975], [-1.25, 0.482, 12.798], [-2.574, 2.72, 13.283], [-6.156, -1.557, 12.918], [-8.247, -2.044, 12.687], [-6.22, 1.525, 12.598], [-4.411, 2.78, 12.803], [-3.652, 0.957, 12.972], [-10.247, -2.198, 13.047], [-9.314, 1.714, 12.1], [-0.092, 4.162, 13.005], [-7.247, 2.59, 14.279], [-5.346, 0.046, 13.74], [-2.021, 1.351, 14.512], [-10.188, 0.61, 14.556], [0.043, 1.491, 14.622], [-5.288, 2.958, 14.658], [-3.962, 0.902, 14.936], [-8.134, 0.788, 14.609], [-2.34, -0.512, 14.712], [-9.361, 2.487, 14.638], [-1.181, 3.182, 14.748], [-6.906, -0.896, 14.625], [-7.382, -0.006, 16.254], [-4.673, 2.025, 16.281], [-10.132, -2.069, 16.298], [-1.919, 4.068, 16.34], [-6.722, 1.91, 16.258], [-3.937, -1.539, 16.36], [-9.436, -0.187, 16.317], [-1.187, 0.524, 16.335], [-8.1, -1.918, 16.261], [-5.368, 0.099, 16.278], [0.159, 4.215, 16.328], [-2.624, 2.174, 16.317], [-7.394, 2.713, 17.971], [-4.665, -0.698, 18.011], [-10.15, 0.647, 18.028], [-1.902, 1.312, 18.028], [-6.694, -0.843, 18.01], [-3.94, 1.184, 18.033], [-9.431, -2.916, 18.018], [-1.171, 3.196, 18.065], [-8.111, 0.834, 18.012], [-5.375, 2.866, 18.034], [0.141, 1.48, 18.031], [-2.627, -0.56, 18.061], [-7.413, 0.004, 19.725], [-4.655, 2.022, 19.728], [-10.138, -2.087, 19.748], [-1.892, 4.03, 19.755], [-6.694, 1.886, 19.721], [-3.928, -1.55, 19.737], [-9.448, -0.183, 19.752], [-1.176, 0.482, 19.747], [-8.11, -1.906, 19.715], [-5.383, 0.152, 19.736], [0.153, 4.194, 19.758], [-2.614, 2.147, 19.752], [-7.415, 2.734, 21.462], [-4.666, -0.714, 21.433], [-10.145, 0.637, 21.514], [-1.898, 1.282, 21.481], [-6.697, -0.827, 21.427], [-3.938, 1.166, 21.436], [-9.446, -2.911, 21.453], [-1.168, 3.164, 21.432], [-8.126, 0.849, 21.424], [-5.377, 2.854, 21.435], [0.148, 1.466, 21.457], [-2.62, -0.604, 21.458]]}}, {"contact_face": "(100)", "contact_strains_percent": [-1.3, -6.9], "area_angstrom2": 68.5, "formula": "H80Al32Ga36Hf40N72", "electron_barrier_eV": 1.26, "hole_barrier_eV": 2.92, "interface_energy_J_per_m2": 0.85, "rough_electron_barrier_at_the_opposite_face_eV": 1.02, "k_mesh": [6, 2, 1], "largest_force_eV_per_angstrom": 0.121, "relaxation_settled": true, "thickest_mixed_layer_angstrom": 0.1, "contact_atoms": 120, "contact_atoms_over_3.6_angstrom_from_the_semiconductors": 87, "structure_from_the_learned_potential": {"lattice_angstrom": [[0.0, 5.448, 0.0], [-12.582, 0.0, 0.0], [-0.378, 0.636, 37.343]], "species": ["H", "H", "H", "H", "Hf", "Hf", "Hf", "Hf", "H", "Hf", "H", "H", "H", "H", "H", "H", "H", "H", "H", "H", "H", "Hf", "Hf", "H", "H", "H", "H", "Hf", "Hf", "Hf", "N", "N", "N", "N", "N", "N", "N", "N", "Ga", "Ga", "Ga", "Ga", "Ga", "Ga", "Ga", "Ga", "N", "N", "N", "N", "N", "N", "N", "N", "Al", "Al", "Al", "Al", "Al", "Al", "Al", "Al", "N", "N", "N", "N", "N", "N", "N", "N", "Ga", "Ga", "Ga", "Ga", "Ga", "Ga", "Ga", "Ga", "N", "N", "N", "N", "N", "N", "N", "N", "Al", "Al", "Al", "Al", "Al", "Al", "Al", "Al", "N", "N", "N", "N", "N", "N", "N", "N", "Ga", "Ga", "Ga", "Ga", "Ga", "Ga", "Ga", "Ga", "N", "N", "N", "N", "N", "N", "N", "N", "Al", "Al", "Al", "Al", "Al", "Al", "Al", "Al", "N", "N", "N", "N", "N", "N", "N", "N", "Ga", "Ga", "Ga", "Ga", "Ga", "Ga", "Ga", "Ga", "Al", "Al", "N", "N", "N", "N", "N", "N", "N", "Al", "Al", "Al", "Al", "Al", "Al", "N", "Ga", "N", "Ga", "Ga", "N", "N", "N", "N", "N", "N", "Hf", "N", "Hf", "Ga", "Hf", "Hf", "H", "H", "H", "Hf", "H", "H", "H", "H", "H", "H", "H", "Hf", "Hf", "Hf", "H", "H", "Hf", "H", "Hf", "H", "H", "H", "H", "H", "H", "H", "Hf", "Hf", "Hf", "Hf", "Hf", "H", "H", "H", "H", "H", "H", "H", "H", "H", "H", "Hf", "Hf", "Hf", "Hf", "Hf", "H", "H", "H", "H", "H", "H", "H", "H", "H", "H", "Hf", "Hf", "Hf", "Hf", "Hf", "H", "H", "H", "H", "H", "H", "H", "H", "H", "H", "Hf", "Hf", "Hf", "Hf", "Hf", "H", "H", "H", "H", "H", "H", "H", "H", "H", "H"], "cartesian_positions_angstrom": [[-9.339, 0.487, -14.491], [-8.01, 2.067, -14.504], [-10.531, 4.31, -14.416], [-6.842, 3.695, -14.425], [-2.4, 1.261, -14.391], [-9.97, 2.399, -14.4], [-7.38, 0.158, -14.417], [-4.897, 3.442, -14.393], [-2.945, 3.2, -14.335], [-12.495, 4.543, -14.332], [-4.361, 1.52, -14.34], [-5.43, 5.373, -14.357], [-1.855, 4.762, -14.292], [-0.43, 1.026, -14.27], [-11.927, 2.613, -14.265], [-3.149, 0.29, -12.972], [-5.561, 2.602, -12.8], [-11.792, 5.37, -12.735], [-1.881, 1.952, -12.696], [-6.734, 0.964, -12.767], [-10.553, 1.601, -12.727], [-9.813, 5.214, -12.69], [-7.521, 2.79, -12.703], [-9.464, 3.238, -12.696], [-7.869, 4.768, -12.707], [-0.504, 3.693, -12.675], [-4.452, 4.284, -12.658], [-2.492, 3.884, -12.405], [-12.484, 1.774, -12.241], [-4.818, 0.863, -12.057], [-3.19, 5.327, -10.655], [-1.546, 2.81, -10.587], [-9.468, 0.011, -10.613], [-11.168, 2.762, -10.589], [-7.84, 2.704, -10.593], [-6.158, 5.408, -10.563], [-4.646, 2.5, -10.551], [-0.053, 0.244, -10.504], [-9.517, 1.874, -9.977], [-7.834, 4.567, -9.963], [-11.097, 4.595, -9.922], [-3.037, 1.748, -9.835], [-4.706, 4.345, -9.843], [-1.51, 4.64, -9.817], [-6.323, 1.76, -9.79], [-0.015, 1.938, -9.594], [-7.861, 4.547, -7.991], [-9.455, 1.843, -7.989], [-11.025, 4.564, -7.951], [-3.115, 1.782, -7.906], [-4.704, 4.483, -7.915], [-1.566, 4.547, -7.894], [-6.297, 1.796, -7.888], [-0.01, 1.854, -7.749], [-9.435, 0.023, -7.38], [-7.884, 2.734, -7.353], [-6.295, 5.413, -7.329], [-3.15, 5.423, -7.297], [-4.713, 2.685, -7.3], [-10.977, 2.766, -7.29], [-12.571, 5.448, -7.267], [-1.596, 2.742, -7.242], [-9.433, 0.009, -5.481], [-10.994, 2.739, -5.423], [-6.293, 5.436, -5.452], [-7.868, 2.728, -5.467], [-3.153, 5.442, -5.43], [-4.719, 2.71, -5.434], [0.001, -0.001, -5.409], [-1.589, 2.733, -5.392], [-10.993, 4.553, -4.747], [-12.574, 1.828, -4.747], [-7.871, 4.539, -4.765], [-9.428, 1.815, -4.757], [-4.726, 4.53, -4.75], [-6.303, 1.808, -4.763], [-1.576, 4.549, -4.732], [-3.155, 1.808, -4.736], [-11.009, 4.54, -2.798], [-12.582, 1.816, -2.798], [-7.864, 4.54, -2.798], [-9.436, 1.816, -2.798], [-4.718, 4.54, -2.798], [-6.291, 1.816, -2.798], [-1.573, 4.54, -2.798], [-3.145, 1.816, -2.798], [-9.436, 0.0, -2.226], [-11.009, 2.724, -2.226], [-6.291, 5.448, -2.226], [-7.864, 2.724, -2.226], [-3.145, 5.448, -2.226], [-4.718, 2.724, -2.226], [0.0, 0.0, -2.226], [-1.573, 2.724, -2.226], [-9.436, 0.0, -0.334], [-11.009, 2.724, -0.334], [-6.291, 5.448, -0.334], [-7.864, 2.724, -0.334], [-3.145, 5.448, -0.334], [-4.718, 2.724, -0.334], [0.0, 0.0, -0.334], [-1.573, 2.724, -0.334], [-11.009, 4.54, 0.334], [-12.582, 1.816, 0.334], [-7.864, 4.54, 0.334], [-9.436, 1.816, 0.334], [-4.718, 4.54, 0.334], [-6.291, 1.816, 0.334], [-1.573, 4.54, 0.334], [-3.145, 1.816, 0.334], [-11.009, 4.54, 2.3], [-12.582, 1.816, 2.3], [-7.864, 4.54, 2.3], [-9.436, 1.816, 2.3], [-4.718, 4.54, 2.3], [-6.291, 1.816, 2.3], [-1.573, 4.54, 2.3], [-3.145, 1.816, 2.3], [-9.436, 0.0, 2.872], [-11.009, 2.724, 2.872], [-6.291, 5.448, 2.872], [-7.864, 2.724, 2.872], [-3.145, 5.448, 2.872], [-4.718, 2.724, 2.872], [0.0, 0.0, 2.872], [-1.573, 2.724, 2.872], [-9.452, -0.002, 4.769], [-11.025, 2.722, 4.766], [-6.278, 5.445, 4.767], [-7.863, 2.718, 4.767], [-3.132, 5.45, 4.797], [-4.7, 2.724, 4.765], [-0.018, 0.004, 4.796], [-1.573, 2.733, 4.804], [-11.026, 4.531, 5.409], [-12.583, 1.82, 5.446], [-7.864, 4.545, 5.374], [-9.452, 1.823, 5.394], [-4.706, 4.532, 5.413], [-6.272, 1.82, 5.387], [-1.574, 4.54, 5.466], [-3.142, 1.819, 5.442], [-7.846, 2.711, 7.833], [-9.455, 5.448, 7.84], [-4.708, 4.526, 7.392], [-11.033, 4.526, 7.379], [-3.148, 1.815, 7.436], [0.003, 1.819, 7.442], [-7.862, 4.549, 7.343], [-9.454, 1.825, 7.366], [-6.253, 1.823, 7.353], [-6.281, 5.46, 7.858], [-4.714, 2.729, 7.992], [-11.006, 2.731, 7.995], [-3.193, 0.016, 7.986], [-1.574, 2.673, 8.027], [-12.544, 0.018, 7.992], [-1.579, 4.536, 7.561], [-9.32, 1.801, 10.475], [-6.293, 5.464, 9.747], [-6.372, 1.825, 10.644], [-7.881, 4.515, 10.228], [-10.951, 2.737, 9.94], [-4.71, 2.743, 9.95], [-3.308, 0.052, 9.936], [-1.601, 2.594, 9.965], [-12.467, 0.037, 9.92], [-7.813, 2.722, 9.698], [-1.576, 4.531, 10.59], [-9.47, -0.021, 9.723], [-4.89, 4.575, 10.913], [-12.47, 1.823, 10.945], [-10.933, 4.568, 10.887], [-3.2, 1.835, 11.076], [-2.981, 3.83, 11.879], [-0.423, 3.868, 12.082], [-6.148, -0.185, 12.672], [-7.937, 0.702, 12.684], [-9.846, 0.438, 12.272], [-1.938, 0.266, 12.201], [-8.022, 4.323, 11.989], [-4.058, 0.305, 12.393], [-4.319, 2.631, 12.563], [-8.6, 2.482, 12.592], [-11.239, 4.168, 12.9], [-0.016, 2.727, 13.666], [-2.742, 4.602, 13.726], [-5.183, 1.319, 13.773], [-7.115, 1.549, 14.211], [-2.021, 2.698, 13.8], [-7.779, 3.42, 14.145], [-10.774, 2.124, 14.112], [-10.47, 0.149, 14.134], [-5.818, 3.204, 14.085], [-3.22, 1.071, 13.964], [-8.459, -0.15, 14.322], [-0.79, 4.491, 14.017], [0.233, 0.735, 13.99], [-9.728, 3.757, 14.218], [-4.652, -0.582, 14.141], [-10.318, 2.957, 15.884], [-0.272, -0.213, 15.744], [-2.701, 1.941, 15.64], [-5.234, 4.036, 15.799], [-7.765, 0.761, 15.937], [-8.362, 2.67, 15.904], [-10.912, 4.866, 15.94], [-0.754, 1.723, 15.686], [-3.278, 3.844, 15.651], [-5.812, 0.518, 15.772], [-12.259, 3.284, 15.768], [-2.213, 0.01, 15.639], [-4.673, 2.117, 15.7], [-7.184, 4.311, 15.897], [-9.726, 1.039, 15.881], [-7.784, 3.521, 17.648], [-10.325, 0.262, 17.643], [-0.261, 2.46, 17.538], [-2.741, 4.655, 17.486], [-5.231, 1.364, 17.538], [-5.826, 3.268, 17.599], [-8.371, -0.024, 17.671], [-10.897, 2.163, 17.654], [-0.796, 4.382, 17.552], [-3.286, 1.131, 17.484], [-9.739, 3.798, 17.651], [-12.271, 0.545, 17.587], [-2.199, 2.734, 17.504], [-4.685, 4.904, 17.568], [-7.181, 1.622, 17.65], [-5.247, 4.101, 19.357], [-7.778, 0.824, 19.394], [-10.335, 2.987, 19.403], [-0.269, -0.272, 19.368], [-2.754, 1.924, 19.327], [-3.302, 3.847, 19.33], [-5.822, 0.572, 19.355], [-8.377, 2.726, 19.399], [-10.904, 4.894, 19.4], [-0.806, 1.655, 19.375], [-7.195, 4.369, 19.386], [-9.732, 1.082, 19.404], [-12.284, 3.252, 19.388], [-2.21, -0.001, 19.339], [-4.701, 2.181, 19.356], [-2.762, 4.64, 21.174], [-5.27, 1.364, 21.178], [-7.782, 3.551, 21.133], [-10.336, 0.271, 21.149], [-0.262, 2.455, 21.222], [-0.816, 4.372, 21.173], [-3.323, 1.104, 21.116], [-5.831, 3.28, 21.122], [-8.376, 0.005, 21.132], [-10.894, 2.179, 21.165], [-4.705, 4.902, 21.141], [-7.216, 1.646, 21.144], [-9.738, 3.819, 21.144], [-12.284, 0.536, 21.175], [-2.204, 2.723, 21.134]]}, "structure_relaxed_in_r2scan": {"lattice_angstrom": [[0.0, 5.448, 0.0], [-12.582, 0.0, 0.0], [-0.459, 0.494, 37.434]], "species": ["H", "H", "H", "H", "Hf", "Hf", "Hf", "Hf", "H", "Hf", "H", "H", "H", "H", "H", "H", "H", "H", "H", "H", "H", "Hf", "Hf", "H", "H", "H", "H", "Hf", "Hf", "Hf", "N", "N", "N", "N", "N", "N", "N", "N", "Ga", "Ga", "Ga", "Ga", "Ga", "Ga", "Ga", "Ga", "N", "N", "N", "N", "N", "N", "N", "N", "Al", "Al", "Al", "Al", "Al", "Al", "Al", "Al", "N", "N", "N", "N", "N", "N", "N", "N", "Ga", "Ga", "Ga", "Ga", "Ga", "Ga", "Ga", "Ga", "N", "N", "N", "N", "N", "N", "N", "N", "Al", "Al", "Al", "Al", "Al", "Al", "Al", "Al", "N", "N", "N", "N", "N", "N", "N", "N", "Ga", "Ga", "Ga", "Ga", "Ga", "Ga", "Ga", "Ga", "N", "N", "N", "N", "N", "N", "N", "N", "Al", "Al", "Al", "Al", "Al", "Al", "Al", "Al", "N", "N", "N", "N", "N", "N", "N", "N", "Ga", "Ga", "Ga", "Ga", "Ga", "Ga", "Ga", "Ga", "Al", "Al", "N", "N", "N", "N", "N", "N", "N", "Al", "Al", "Al", "Al", "Al", "Al", "N", "Ga", "N", "Ga", "Ga", "N", "N", "N", "N", "N", "N", "Hf", "N", "Hf", "Ga", "Hf", "Hf", "H", "H", "H", "Hf", "H", "H", "H", "H", "H", "H", "H", "Hf", "Hf", "Hf", "H", "H", "Hf", "H", "Hf", "H", "H", "H", "H", "H", "H", "H", "Hf", "Hf", "Hf", "Hf", "Hf", "H", "H", "H", "H", "H", "H", "H", "H", "H", "H", "Hf", "Hf", "Hf", "Hf", "Hf", "H", "H", "H", "H", "H", "H", "H", "H", "H", "H", "Hf", "Hf", "Hf", "Hf", "Hf", "H", "H", "H", "H", "H", "H", "H", "H", "H", "H", "Hf", "Hf", "Hf", "Hf", "Hf", "H", "H", "H", "H", "H", "H", "H", "H", "H", "H"], "cartesian_positions_angstrom": [[-9.341, 0.516, -14.532], [-8.035, 2.117, -14.53], [-10.547, 4.326, -14.43], [-6.85, 3.755, -14.43], [-2.413, 1.3, -14.397], [-10.007, 2.409, -14.411], [-7.366, 0.229, -14.418], [-4.912, 3.491, -14.371], [-2.959, 3.232, -14.384], [-12.494, 4.577, -14.338], [-4.365, 1.576, -14.381], [-5.431, 5.414, -14.33], [-1.87, 4.813, -14.364], [-0.458, 1.043, -14.347], [-11.95, 2.653, -14.299], [-3.067, 0.43, -12.864], [-5.587, 2.676, -12.752], [-11.792, 5.395, -12.734], [-1.82, 2.094, -12.789], [-6.79, 0.998, -12.714], [-10.58, 1.625, -12.717], [-9.795, 5.237, -12.722], [-7.56, 2.842, -12.721], [-9.491, 3.292, -12.688], [-7.869, 4.782, -12.693], [-0.459, 3.746, -12.66], [-4.428, 4.344, -12.66], [-2.457, 3.992, -12.417], [-12.507, 1.799, -12.275], [-4.872, 0.877, -12.194], [-3.167, 5.32, -10.616], [-1.547, 2.805, -10.586], [-9.478, 0.015, -10.603], [-11.175, 2.746, -10.532], [-7.837, 2.712, -10.574], [-6.156, 5.43, -10.543], [-4.682, 2.511, -10.52], [-0.042, 0.23, -10.464], [-9.514, 1.874, -9.991], [-7.835, 4.578, -9.996], [-11.09, 4.589, -9.93], [-3.062, 1.743, -9.884], [-4.707, 4.358, -9.87], [-1.501, 4.624, -9.807], [-6.319, 1.767, -9.798], [-0.028, 1.923, -9.589], [-7.861, 4.551, -7.975], [-9.448, 1.838, -7.964], [-11.022, 4.56, -7.922], [-3.114, 1.785, -7.902], [-4.702, 4.493, -7.9], [-1.564, 4.54, -7.866], [-6.301, 1.8, -7.863], [-0.015, 1.85, -7.724], [-9.432, 0.02, -7.384], [-7.881, 2.739, -7.362], [-6.292, 5.417, -7.345], [-3.151, 5.429, -7.309], [-4.711, 2.69, -7.321], [-10.976, 2.759, -7.301], [-12.568, 5.446, -7.271], [-1.602, 2.735, -7.244], [-9.43, 0.009, -5.462], [-10.994, 2.737, -5.411], [-6.29, 5.436, -5.441], [-7.866, 2.73, -5.451], [-3.152, 5.442, -5.419], [-4.717, 2.71, -5.427], [0.003, -0.003, -5.393], [-1.589, 2.731, -5.377], [-10.99, 4.55, -4.756], [-12.574, 1.826, -4.758], [-7.867, 4.54, -4.774], [-9.426, 1.816, -4.767], [-4.725, 4.528, -4.763], [-6.3, 1.808, -4.777], [-1.577, 4.548, -4.741], [-3.157, 1.806, -4.745], [-11.009, 4.54, -2.798], [-12.582, 1.816, -2.798], [-7.864, 4.54, -2.798], [-9.436, 1.816, -2.798], [-4.718, 4.54, -2.798], [-6.291, 1.816, -2.798], [-1.573, 4.54, -2.798], [-3.145, 1.816, -2.798], [-9.436, 0.0, -2.226], [-11.009, 2.724, -2.226], [-6.291, 5.448, -2.226], [-7.864, 2.724, -2.226], [-3.145, 5.448, -2.226], [-4.718, 2.724, -2.226], [0.0, 0.0, -2.226], [-1.573, 2.724, -2.226], [-9.436, 0.0, -0.334], [-11.009, 2.724, -0.334], [-6.291, 5.448, -0.334], [-7.864, 2.724, -0.334], [-3.145, 5.448, -0.334], [-4.718, 2.724, -0.334], [0.0, 0.0, -0.334], [-1.573, 2.724, -0.334], [-11.009, 4.54, 0.334], [-12.582, 1.816, 0.334], [-7.864, 4.54, 0.334], [-9.436, 1.816, 0.334], [-4.718, 4.54, 0.334], [-6.291, 1.816, 0.334], [-1.573, 4.54, 0.334], [-3.145, 1.816, 0.334], [-11.009, 4.54, 2.3], [-12.582, 1.816, 2.3], [-7.864, 4.54, 2.3], [-9.436, 1.816, 2.3], [-4.718, 4.54, 2.3], [-6.291, 1.816, 2.3], [-1.573, 4.54, 2.3], [-3.145, 1.816, 2.3], [-9.436, 0.0, 2.872], [-11.009, 2.724, 2.872], [-6.291, 5.448, 2.872], [-7.864, 2.724, 2.872], [-3.145, 5.448, 2.872], [-4.718, 2.724, 2.872], [0.0, 0.0, 2.872], [-1.573, 2.724, 2.872], [-9.454, -0.001, 4.755], [-11.026, 2.719, 4.755], [-6.271, 5.448, 4.758], [-7.86, 2.72, 4.752], [-3.135, 5.454, 4.78], [-4.699, 2.729, 4.758], [-0.019, 0.006, 4.775], [-1.574, 2.732, 4.788], [-11.035, 4.528, 5.418], [-12.588, 1.818, 5.463], [-7.862, 4.55, 5.377], [-9.45, 1.825, 5.402], [-4.698, 4.533, 5.44], [-6.268, 1.827, 5.403], [-1.577, 4.542, 5.477], [-3.144, 1.819, 5.465], [-7.849, 2.735, 7.855], [-9.463, 5.445, 7.85], [-4.701, 4.53, 7.406], [-11.038, 4.518, 7.365], [-3.154, 1.819, 7.439], [0.003, 1.813, 7.441], [-7.864, 4.561, 7.314], [-9.451, 1.83, 7.35], [-6.256, 1.84, 7.348], [-6.285, 5.471, 7.866], [-4.718, 2.728, 8.049], [-11.001, 2.721, 8.024], [-3.162, 0.015, 8.036], [-1.577, 2.701, 8.042], [-12.568, -0.001, 8.01], [-1.583, 4.538, 7.473], [-9.251, 1.747, 10.507], [-6.297, 5.491, 9.72], [-6.436, 1.822, 10.681], [-7.898, 4.58, 10.308], [-10.926, 2.695, 9.953], [-4.74, 2.736, 10.003], [-3.229, 0.053, 9.953], [-1.602, 2.639, 9.938], [-12.514, -0.012, 9.908], [-7.819, 2.79, 9.696], [-1.561, 4.474, 10.815], [-9.514, -0.04, 9.694], [-4.876, 4.63, 10.871], [-12.507, 1.788, 10.882], [-10.956, 4.525, 10.891], [-3.184, 1.848, 11.127], [-3.173, 3.811, 11.89], [-0.109, 3.813, 11.952], [-6.119, -0.222, 12.616], [-7.985, 0.62, 12.737], [-9.92, 0.425, 12.333], [-2.022, 0.224, 12.372], [-8.078, 4.249, 12.022], [-4.144, 0.38, 12.347], [-4.279, 2.474, 12.664], [-8.684, 2.376, 12.677], [-11.118, 4.056, 12.845], [-0.166, 2.602, 13.558], [-2.783, 4.456, 13.827], [-5.215, 1.234, 13.828], [-7.155, 1.46, 14.247], [-2.101, 2.591, 14.074], [-7.891, 3.298, 14.208], [-10.955, 1.97, 14.176], [-10.579, -0.011, 14.16], [-5.9, 3.13, 14.131], [-3.303, 0.929, 14.132], [-8.571, -0.289, 14.32], [-0.854, 4.365, 14.047], [0.1, 0.603, 14.076], [-9.816, 3.6, 14.296], [-4.72, -0.684, 14.169], [-10.46, 2.802, 15.927], [-0.376, -0.376, 15.831], [-2.766, 1.81, 15.798], [-5.312, 3.93, 15.848], [-7.855, 0.652, 15.935], [-8.483, 2.562, 15.959], [-11.015, 4.715, 16.0], [-0.86, 1.52, 15.911], [-3.357, 3.705, 15.798], [-5.893, 0.408, 15.854], [-12.401, 3.124, 15.878], [-2.305, -0.125, 15.742], [-4.741, 2.017, 15.809], [-7.272, 4.196, 15.943], [-9.832, 0.888, 15.941], [-7.882, 3.412, 17.694], [-10.426, 0.13, 17.696], [-0.355, 2.326, 17.668], [-2.838, 4.527, 17.612], [-5.333, 1.249, 17.618], [-5.924, 3.156, 17.657], [-8.469, -0.133, 17.694], [-10.997, 2.023, 17.728], [-0.898, 4.233, 17.675], [-3.394, 0.99, 17.622], [-9.84, 3.664, 17.702], [-12.37, 0.408, 17.693], [-2.292, 2.619, 17.644], [-4.781, 4.789, 17.645], [-7.288, 1.511, 17.682], [-5.357, 3.986, 19.441], [-7.875, 0.722, 19.457], [-10.418, 2.87, 19.469], [-0.359, -0.389, 19.468], [-2.861, 1.801, 19.449], [-3.411, 3.713, 19.434], [-5.923, 0.451, 19.434], [-8.466, 2.616, 19.465], [-10.996, 4.77, 19.471], [-0.912, 1.518, 19.48], [-7.303, 4.265, 19.448], [-9.831, 0.969, 19.47], [-12.367, 3.15, 19.481], [-2.305, -0.109, 19.444], [-4.807, 2.076, 19.436], [-2.868, 4.524, 21.255], [-5.374, 1.253, 21.247], [-7.87, 3.462, 21.222], [-10.432, 0.154, 21.227], [-0.353, 2.351, 21.276], [-0.927, 4.254, 21.266], [-3.429, 0.978, 21.218], [-5.928, 3.174, 21.225], [-8.466, -0.085, 21.226], [-10.99, 2.061, 21.235], [-4.806, 4.798, 21.236], [-7.317, 1.552, 21.215], [-9.837, 3.701, 21.236], [-12.376, 0.431, 21.255], [-2.301, 2.623, 21.225]]}}, {"contact_face": "(100)", "contact_strains_percent": [4.0, -3.4], "area_angstrom2": 60.0, "formula": "H61Al28Ga33Hf31N63", "electron_barrier_eV": 0.41, "hole_barrier_eV": 3.78, "interface_energy_J_per_m2": 1.26, "rough_electron_barrier_at_the_opposite_face_eV": 2.42, "k_mesh": [4, 4, 1], "largest_force_eV_per_angstrom": 0.098, "relaxation_settled": true, "thickest_mixed_layer_angstrom": 2.1, "contact_atoms": 92, "contact_atoms_over_3.6_angstrom_from_the_semiconductors": 57, "structure_from_the_learned_potential": {"lattice_angstrom": [[-1.573, 8.172, 0.0], [-6.291, -5.448, 0.0], [-0.389, -4.065, 36.723]], "species": ["Hf", "Hf", "Hf", "Hf", "H", "H", "H", "H", "H", "H", "H", "H", "H", "H", "H", "H", "H", "H", "H", "H", "Hf", "Hf", "Hf", "Hf", "N", "N", "N", "N", "N", "N", "N", "Ga", "Ga", "Ga", "Ga", "Ga", "Ga", "N", "N", "N", "N", "N", "N", "N", "Al", "Al", "Al", "Al", "Al", "Al", "Al", "N", "N", "N", "N", "N", "N", "N", "Ga", "Ga", "Ga", "Ga", "Ga", "Ga", "Ga", "N", "N", "N", "N", "N", "N", "N", "Al", "Al", "Al", "Al", "Al", "Al", "Al", "N", "N", "N", "N", "N", "N", "N", "Ga", "Ga", "Ga", "Ga", "Ga", "Ga", "Ga", "N", "N", "N", "N", "N", "N", "N", "Al", "Al", "Al", "Al", "Al", "Al", "Al", "N", "N", "N", "N", "N", "N", "N", "Ga", "Ga", "Ga", "Ga", "Ga", "Ga", "Ga", "Al", "N", "N", "N", "N", "N", "N", "N", "Al", "Al", "Al", "Al", "Al", "Al", "Ga", "N", "Ga", "N", "Ga", "N", "N", "N", "N", "N", "Ga", "Ga", "Hf", "Hf", "H", "H", "H", "H", "H", "H", "Hf", "Ga", "H", "Hf", "H", "Hf", "Hf", "Hf", "H", "H", "H", "H", "H", "Hf", "Hf", "Hf", "Hf", "H", "H", "H", "H", "H", "H", "H", "H", "Hf", "Hf", "Hf", "Hf", "H", "H", "H", "H", "H", "H", "H", "H", "Hf", "Hf", "Hf", "Hf", "H", "H", "H", "H", "H", "H", "H", "H", "Hf", "Hf", "Hf", "Hf", "H", "H", "H", "H", "H", "H", "H", "H"], "cartesian_positions_angstrom": [[-5.257, 4.658, -14.269], [-1.728, 5.475, -14.229], [-4.522, 0.576, -14.226], [-0.891, 1.092, -14.167], [-2.564, -0.181, -14.213], [-6.775, 3.273, -14.163], [-3.239, 4.02, -14.182], [-6.42, 1.262, -14.156], [-3.707, 6.003, -14.194], [-5.636, -2.885, -14.139], [-6.078, -0.785, -14.109], [-2.873, 1.917, -14.118], [-2.075, 6.909, -12.888], [-4.635, 1.776, -12.739], [-1.004, 2.399, -12.828], [-3.955, -2.348, -12.781], [-1.542, 4.428, -12.599], [-4.398, -0.445, -12.572], [-4.834, 3.914, -12.583], [-1.872, 0.658, -12.559], [-3.079, 3.1, -12.312], [-2.4, -1.196, -12.226], [-5.944, -1.803, -12.193], [-6.206, 1.792, -11.186], [-6.252, -0.19, -10.688], [-4.486, 2.77, -10.619], [-3.233, 5.525, -10.657], [-1.615, 2.804, -10.627], [-4.828, -2.672, -10.548], [-7.865, 2.71, -10.564], [-3.048, -0.11, -10.452], [-4.778, 4.57, -9.899], [-6.336, -3.689, -9.873], [-1.628, 4.61, -9.879], [-3.087, 1.715, -9.789], [-4.676, -0.888, -9.742], [-1.426, -0.914, -9.68], [-4.731, 4.548, -7.951], [-1.59, 4.556, -7.946], [-6.312, -3.635, -7.929], [-3.128, 1.802, -7.891], [-4.719, -0.902, -7.854], [-1.553, -0.919, -7.812], [-6.282, 1.812, -7.872], [-4.76, 2.702, -7.359], [-6.304, 0.061, -7.328], [-4.733, -2.736, -7.32], [-1.568, 2.735, -7.32], [-7.792, 2.706, -7.306], [-3.16, 5.426, -7.294], [-3.138, -0.001, -7.264], [-4.72, -2.73, -5.44], [-6.299, -0.01, -5.429], [-3.148, 0.001, -5.404], [-4.706, 2.732, -5.447], [-0.0, 0.01, -5.415], [-1.571, 2.731, -5.441], [-3.151, 5.44, -5.424], [-6.294, -3.631, -4.754], [-1.571, 4.541, -4.752], [-4.728, -0.912, -4.757], [-6.282, 1.817, -4.775], [-1.565, -0.908, -4.753], [-3.147, 1.828, -4.757], [-4.723, 4.532, -4.755], [-6.291, -3.632, -2.798], [-1.573, 4.54, -2.798], [-4.718, -0.908, -2.798], [-6.291, 1.816, -2.798], [-1.573, -0.908, -2.798], [-3.145, 1.816, -2.798], [-4.718, 4.54, -2.798], [-4.718, -2.724, -2.226], [-6.291, 0.0, -2.226], [-3.145, 0.0, -2.226], [-4.718, 2.724, -2.226], [0.0, 0.0, -2.226], [-1.573, 2.724, -2.226], [-3.145, 5.448, -2.226], [-4.718, -2.724, -0.334], [-6.291, 0.0, -0.334], [-3.145, 0.0, -0.334], [-4.718, 2.724, -0.334], [0.0, 0.0, -0.334], [-1.573, 2.724, -0.334], [-3.145, 5.448, -0.334], [-6.291, -3.632, 0.334], [-1.573, 4.54, 0.334], [-4.718, -0.908, 0.334], [-6.291, 1.816, 0.334], [-1.573, -0.908, 0.334], [-3.145, 1.816, 0.334], [-4.718, 4.54, 0.334], [-6.291, -3.632, 2.3], [-1.573, 4.54, 2.3], [-4.718, -0.908, 2.3], [-6.291, 1.816, 2.3], [-1.573, -0.908, 2.3], [-3.145, 1.816, 2.3], [-4.718, 4.54, 2.3], [-4.718, -2.724, 2.872], [-6.291, 0.0, 2.872], [-3.145, 0.0, 2.872], [-4.718, 2.724, 2.872], [0.0, 0.0, 2.872], [-1.573, 2.724, 2.872], [-3.145, 5.448, 2.872], [-4.712, -2.726, 4.782], [-6.292, -0.004, 4.787], [-3.145, -0.006, 4.776], [-4.722, 2.735, 4.781], [-0.006, -0.0, 4.775], [-1.574, 2.73, 4.784], [-3.148, 5.448, 4.792], [-6.288, -3.631, 5.403], [-1.577, 4.544, 5.421], [-4.714, -0.912, 5.416], [-6.295, 1.82, 5.4], [-1.573, -0.907, 5.419], [-3.151, 1.812, 5.396], [-4.718, 4.545, 5.431], [-3.148, 5.48, 7.974], [-3.157, 1.805, 7.367], [-6.294, 1.82, 7.382], [-6.287, -3.632, 7.387], [-4.71, -0.916, 7.411], [-1.579, 4.546, 7.453], [-1.564, -0.904, 7.413], [-4.718, 4.548, 7.466], [-1.59, 2.69, 7.893], [-7.858, 2.732, 7.929], [-6.268, 0.015, 7.907], [-3.135, 0.006, 7.946], [-4.716, 2.702, 7.919], [-4.741, -2.721, 7.958], [-1.519, 4.471, 10.271], [-1.629, 2.656, 9.79], [-1.616, -0.736, 10.739], [-3.128, 0.028, 9.834], [-4.737, 4.511, 10.41], [-7.84, 2.761, 9.856], [-4.749, 2.688, 9.835], [-6.247, -0.011, 9.842], [-4.748, -2.709, 9.933], [-3.122, 5.486, 9.992], [-4.634, -0.88, 10.511], [-3.202, 1.796, 10.699], [-6.327, 1.8, 10.834], [-6.386, -3.599, 10.892], [-4.721, -0.592, 12.121], [-1.373, 4.251, 12.03], [-3.102, -1.971, 12.124], [-4.297, 3.992, 12.084], [-6.956, 3.229, 12.168], [-1.272, 6.477, 12.382], [-2.988, 5.383, 12.524], [-2.102, 1.281, 12.921], [-5.854, 1.604, 13.744], [-3.622, -0.997, 13.811], [-5.011, -2.515, 13.793], [-7.779, 2.445, 13.777], [-4.226, 2.808, 13.827], [-0.686, 3.433, 13.861], [-4.292, 5.026, 13.943], [-3.068, 6.641, 14.024], [-5.592, -0.507, 13.89], [-2.533, 4.16, 14.022], [-6.114, 3.594, 13.982], [-5.696, 0.578, 15.534], [-4.862, -3.502, 15.587], [-2.896, 5.356, 15.67], [-2.136, 1.23, 15.661], [-4.093, 1.892, 15.621], [-3.293, -2.117, 15.606], [-1.35, 6.721, 15.549], [-0.545, 2.556, 15.634], [-0.953, 4.642, 15.559], [-0.15, 0.606, 15.597], [-4.461, 3.961, 15.612], [-3.742, -0.079, 15.62], [-4.288, 2.961, 17.329], [-3.513, -1.125, 17.338], [-1.524, 7.729, 17.321], [-0.75, 3.647, 17.338], [-2.706, 4.294, 17.357], [-1.919, 0.195, 17.373], [-6.245, 3.619, 17.322], [-5.471, -0.46, 17.3], [-5.86, 1.629, 17.297], [-5.084, -2.454, 17.331], [-3.114, 6.407, 17.356], [-2.327, 2.297, 17.369], [-2.909, 5.361, 19.076], [-2.119, 1.241, 19.082], [-4.878, -3.507, 19.046], [-5.659, 0.585, 19.024], [-1.329, 6.693, 19.074], [-0.547, 2.595, 19.059], [-3.299, -2.169, 19.076], [-4.076, 1.91, 19.051], [-4.488, 4.019, 19.049], [-3.7, -0.086, 19.082], [-0.158, 0.594, 19.077], [-0.945, 4.699, 19.058], [-1.543, 7.728, 20.84], [-0.718, 3.655, 20.811], [-3.474, -1.133, 20.831], [-4.301, 2.973, 20.783], [-6.264, 3.614, 20.759], [-5.425, -0.469, 20.731], [-1.915, 0.221, 20.83], [-2.692, 4.28, 20.747], [-3.098, 6.354, 20.884], [-2.326, 2.345, 20.735], [-5.052, -2.446, 20.754], [-5.878, 1.643, 20.728]]}, "structure_relaxed_in_r2scan": {"lattice_angstrom": [[-1.573, 8.172, 0.0], [-6.291, -5.448, 0.0], [-0.358, -4.159, 36.786]], "species": ["Hf", "Hf", "Hf", "Hf", "H", "H", "H", "H", "H", "H", "H", "H", "H", "H", "H", "H", "H", "H", "H", "H", "Hf", "Hf", "Hf", "Hf", "N", "N", "N", "N", "N", "N", "N", "Ga", "Ga", "Ga", "Ga", "Ga", "Ga", "N", "N", "N", "N", "N", "N", "N", "Al", "Al", "Al", "Al", "Al", "Al", "Al", "N", "N", "N", "N", "N", "N", "N", "Ga", "Ga", "Ga", "Ga", "Ga", "Ga", "Ga", "N", "N", "N", "N", "N", "N", "N", "Al", "Al", "Al", "Al", "Al", "Al", "Al", "N", "N", "N", "N", "N", "N", "N", "Ga", "Ga", "Ga", "Ga", "Ga", "Ga", "Ga", "N", "N", "N", "N", "N", "N", "N", "Al", "Al", "Al", "Al", "Al", "Al", "Al", "N", "N", "N", "N", "N", "N", "N", "Ga", "Ga", "Ga", "Ga", "Ga", "Ga", "Ga", "Al", "N", "N", "N", "N", "N", "N", "N", "Al", "Al", "Al", "Al", "Al", "Al", "Ga", "N", "Ga", "N", "Ga", "N", "N", "N", "N", "N", "Ga", "Ga", "Hf", "Hf", "H", "H", "H", "H", "H", "H", "Hf", "Ga", "H", "Hf", "H", "Hf", "Hf", "Hf", "H", "H", "H", "H", "H", "Hf", "Hf", "Hf", "Hf", "H", "H", "H", "H", "H", "H", "H", "H", "Hf", "Hf", "Hf", "Hf", "H", "H", "H", "H", "H", "H", "H", "H", "Hf", "Hf", "Hf", "Hf", "H", "H", "H", "H", "H", "H", "H", "H", "Hf", "Hf", "Hf", "Hf", "H", "H", "H", "H", "H", "H", "H", "H"], "cartesian_positions_angstrom": [[-5.257, 4.674, -14.299], [-1.726, 5.504, -14.245], [-4.547, 0.646, -14.247], [-0.951, 1.22, -14.294], [-2.621, -0.082, -14.272], [-6.852, 3.349, -14.25], [-3.27, 4.052, -14.249], [-6.451, 1.343, -14.26], [-3.714, 6.058, -14.247], [-5.655, -2.804, -14.257], [-6.077, -0.729, -14.204], [-2.884, 1.983, -14.15], [-1.941, 6.623, -12.681], [-4.496, 1.652, -12.652], [-0.96, 2.338, -12.775], [-3.938, -2.393, -12.76], [-1.525, 4.396, -12.661], [-4.34, -0.451, -12.645], [-4.939, 3.765, -12.688], [-1.42, 0.425, -12.614], [-3.136, 3.111, -12.368], [-2.31, -1.208, -12.255], [-5.905, -1.758, -12.265], [-6.23, 1.761, -11.293], [-6.244, -0.188, -10.693], [-4.519, 2.766, -10.651], [-3.221, 5.536, -10.611], [-1.633, 2.797, -10.626], [-4.826, -2.665, -10.573], [-7.837, 2.688, -10.539], [-3.031, -0.107, -10.479], [-4.787, 4.564, -9.928], [-6.343, -3.682, -9.91], [-1.624, 4.602, -9.893], [-3.101, 1.724, -9.824], [-4.664, -0.882, -9.767], [-1.428, -0.908, -9.669], [-4.733, 4.546, -7.951], [-1.587, 4.555, -7.933], [-6.313, -3.633, -7.934], [-3.134, 1.804, -7.898], [-4.718, -0.901, -7.856], [-1.558, -0.912, -7.79], [-6.284, 1.811, -7.81], [-4.759, 2.704, -7.363], [-6.305, 0.054, -7.329], [-4.734, -2.737, -7.338], [-1.569, 2.734, -7.336], [-7.797, 2.713, -7.309], [-3.16, 5.427, -7.306], [-3.144, 0.004, -7.273], [-4.719, -2.731, -5.438], [-6.298, -0.017, -5.413], [-3.151, 0.002, -5.397], [-4.7, 2.734, -5.433], [-0.004, 0.014, -5.4], [-1.572, 2.729, -5.438], [-3.152, 5.441, -5.417], [-6.294, -3.628, -4.764], [-1.574, 4.538, -4.761], [-4.728, -0.915, -4.765], [-6.282, 1.816, -4.794], [-1.567, -0.907, -4.765], [-3.145, 1.827, -4.765], [-4.723, 4.533, -4.764], [-6.291, -3.632, -2.798], [-1.573, 4.54, -2.798], [-4.718, -0.908, -2.798], [-6.291, 1.816, -2.798], [-1.573, -0.908, -2.798], [-3.145, 1.816, -2.798], [-4.718, 4.54, -2.798], [-4.718, -2.724, -2.226], [-6.291, 0.0, -2.226], [-3.145, 0.0, -2.226], [-4.718, 2.724, -2.226], [0.0, 0.0, -2.226], [-1.573, 2.724, -2.226], [-3.145, 5.448, -2.226], [-4.718, -2.724, -0.334], [-6.291, 0.0, -0.334], [-3.145, 0.0, -0.334], [-4.718, 2.724, -0.334], [0.0, 0.0, -0.334], [-1.573, 2.724, -0.334], [-3.145, 5.448, -0.334], [-6.291, -3.632, 0.334], [-1.573, 4.54, 0.334], [-4.718, -0.908, 0.334], [-6.291, 1.816, 0.334], [-1.573, -0.908, 0.334], [-3.145, 1.816, 0.334], [-4.718, 4.54, 0.334], [-6.291, -3.632, 2.3], [-1.573, 4.54, 2.3], [-4.718, -0.908, 2.3], [-6.291, 1.816, 2.3], [-1.573, -0.908, 2.3], [-3.145, 1.816, 2.3], [-4.718, 4.54, 2.3], [-4.718, -2.724, 2.872], [-6.291, 0.0, 2.872], [-3.145, 0.0, 2.872], [-4.718, 2.724, 2.872], [0.0, 0.0, 2.872], [-1.573, 2.724, 2.872], [-3.145, 5.448, 2.872], [-4.714, -2.722, 4.776], [-6.294, 0.004, 4.778], [-3.145, -0.002, 4.77], [-4.724, 2.74, 4.774], [-0.007, 0.004, 4.771], [-1.573, 2.736, 4.778], [-3.147, 5.453, 4.779], [-6.289, -3.628, 5.416], [-1.579, 4.553, 5.436], [-4.718, -0.905, 5.42], [-6.296, 1.826, 5.416], [-1.574, -0.906, 5.433], [-3.153, 1.817, 5.402], [-4.715, 4.553, 5.442], [-3.146, 5.486, 8.027], [-3.162, 1.816, 7.354], [-6.296, 1.833, 7.382], [-6.293, -3.624, 7.384], [-4.718, -0.902, 7.39], [-1.581, 4.561, 7.432], [-1.572, -0.9, 7.408], [-4.713, 4.567, 7.437], [-1.599, 2.708, 7.905], [-7.869, 2.736, 7.962], [-6.272, 0.024, 7.936], [-3.143, 0.015, 7.96], [-4.716, 2.727, 7.937], [-4.737, -2.708, 7.966], [-1.486, 4.478, 10.33], [-1.645, 2.689, 9.772], [-1.636, -0.642, 10.824], [-3.155, 0.033, 9.824], [-4.753, 4.547, 10.482], [-7.858, 2.75, 9.85], [-4.739, 2.735, 9.818], [-6.244, 0.006, 9.845], [-4.744, -2.692, 9.892], [-3.105, 5.47, 10.004], [-4.649, -0.879, 10.562], [-3.193, 1.811, 10.713], [-6.284, 1.847, 10.825], [-6.398, -3.577, 10.85], [-4.654, -0.462, 12.129], [-1.37, 4.199, 12.037], [-3.223, -2.183, 12.072], [-4.152, 3.788, 12.086], [-7.023, 3.257, 12.092], [-1.268, 6.44, 12.326], [-3.049, 5.342, 12.449], [-2.089, 1.272, 12.902], [-5.838, 1.524, 13.851], [-3.637, -1.086, 13.808], [-5.03, -2.574, 13.815], [-7.738, 2.426, 13.728], [-4.267, 2.752, 13.847], [-0.657, 3.411, 13.873], [-4.422, 5.003, 13.806], [-3.066, 6.585, 13.958], [-5.586, -0.518, 13.913], [-2.566, 4.153, 13.987], [-6.125, 3.589, 13.955], [-5.678, 0.545, 15.589], [-4.844, -3.547, 15.61], [-2.859, 5.335, 15.638], [-2.108, 1.178, 15.6], [-4.069, 1.847, 15.625], [-3.276, -2.152, 15.586], [-1.321, 6.692, 15.535], [-0.511, 2.529, 15.638], [-0.954, 4.618, 15.565], [-0.126, 0.567, 15.581], [-4.43, 3.916, 15.572], [-3.721, -0.128, 15.599], [-4.262, 2.924, 17.332], [-3.48, -1.143, 17.326], [-1.513, 7.707, 17.3], [-0.738, 3.606, 17.326], [-2.682, 4.265, 17.314], [-1.899, 0.176, 17.34], [-6.211, 3.59, 17.33], [-5.452, -0.498, 17.341], [-5.858, 1.602, 17.328], [-5.067, -2.485, 17.333], [-3.101, 6.38, 17.329], [-2.309, 2.258, 17.321], [-2.891, 5.324, 19.054], [-2.108, 1.228, 19.07], [-4.859, -3.542, 19.058], [-5.638, 0.566, 19.054], [-1.308, 6.674, 19.049], [-0.528, 2.564, 19.046], [-3.275, -2.196, 19.067], [-4.058, 1.891, 19.06], [-4.476, 3.97, 19.046], [-3.686, -0.112, 19.077], [-0.154, 0.57, 19.052], [-0.938, 4.666, 19.041], [-1.524, 7.713, 20.798], [-0.727, 3.609, 20.789], [-3.474, -1.15, 20.803], [-4.278, 2.942, 20.813], [-6.234, 3.592, 20.776], [-5.42, -0.509, 20.74], [-1.899, 0.194, 20.796], [-2.673, 4.254, 20.731], [-3.097, 6.36, 20.786], [-2.322, 2.29, 20.748], [-5.051, -2.487, 20.76], [-5.869, 1.612, 20.756]]}}], "notes_on_the_results": {"notes": ["the relaxation of cell 1 stopped before it had settled, so those values aren't a fully relaxed interface's", "in 2 of its 3 cells the two crystals have mixed, so the interface isn't abrupt: the barrier there is that of the mixed layer found, and not of the contact's own crystal and face, and the interface energy includes the heat of that reaction, as far as this thin cell and short search let it go", "the search could add or remove atoms at the chemical potentials given, as if from a reservoir, and the interface energy includes what that gained; had the two crystals been their only source, with pure elements left over or the alloy's proportions shifted, the same cells would give 1.37 J/m², or less if those elements reacted in turn", "the learned potential has this contact's own cell up to 5% from r²SCAN's, so its choice of cells, and the strain energy that the interface energy rests on, are less sure"]}, "run_times": ["structure search with the learned potential PET-MAD, 3 runs (216 to 260 atoms): 1,009 to 1,155 s each on 16 vCPUs (AMD EPYC).", "r²SCAN relaxation in our DFT code, 3 runs (216 to 260 atoms): 362 to 1,973 s each on 16 vCPUs (Intel Xeon).", "r²SCAN single point in our DFT code (221 atoms): 1,416 s on 16 vCPUs (Intel Xeon).", "r²SCAN single point in our DFT code, 2 runs (216 to 260 atoms): 302 to 333 s each on 16 vCPUs (Intel Xeon)."]}